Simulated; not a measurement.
{"formula": "Rb2CaV2O7", "space_group": "P2_1/c", "property": "spin–orbit splittings at the band edges", "method": {"name": "r²SCAN with spin–orbit coupling", "program": "dft", "known_error": "In our tests on 11 semiconductors with no atom heavier than tellurium, r²SCAN's split-off energies were typically 5% under the measured ones (in Carrier and Wei, arXiv:cond-mat/0403409), while its gaps are usually too narrow, and its spin splittings have had only one test against measurement (Sakano et al., arXiv:1205.3005)."}, "notes": ["The bands, and so the gap, were made self-consistent with spin–orbit coupling, with no atom moved.", "The crystal has an inversion, which with time reversal keeps every level twofold, so no band's spins are split.", "Coordinates of k are in the reciprocal axes of the conventional cell.", "The remaining notes are on the crystal's structure and ground state.", "In a chromate or an alkali metal's vanadate, the gap in r²SCAN can be too wide, as four were by 15 to 23% in our tests."], "values": {"r²SCAN_gap_without_the_coupling_eV": 3.91, "r²SCAN_gap_with_the_coupling_eV": 3.91, "valence_top_at": "Γ", "conduction_bottom_at": "zone-boundary point k = (0, 0, 0.5)", "valence_spin_splitting_meV": 0, "valence_spin_splitting_coefficient_α_eV_Å": 0, "conduction_spin_splitting_meV": 0, "conduction_spin_splitting_coefficient_α_eV_Å": 0}, "structure": {"cell": {"a": 10.319, "b": 5.981, "c": 14.979, "beta": 116.28}, "sites": [["Rb", "4e", -0.0049, 0.2201, 0.1256], ["Rb", "4e", 0.4726, 0.2338, 0.3278], ["Ca", "4e", 0.2719, 0.2389, 0.5232], ["V", "4e", 0.1607, 0.7324, 0.1404], ["V", "4e", 0.3294, 0.7291, 0.3784], ["O", "4e", 0.0182, 0.2059, 0.4322], ["O", "4e", 0.1799, 0.6865, 0.7619], ["O", "4e", 0.2281, 0.5591, 0.598], ["O", "4e", 0.2462, 0.0114, 0.6458], ["O", "4e", 0.2942, 0.03, 0.9061], ["O", "4e", 0.3302, 0.5857, 0.9625], ["O", "4e", 0.4839, 0.7328, 0.3653]], "relaxed_in": "r²SCAN", "starting_structure": "a calculated one from the Materials Project"}, "ground_state": {"method": "r²SCAN", "program": "dft", "energy_above_hull_meV_per_atom": 0, "magnetic_order": "none"}, "notes_on_the_results": {"notes": ["Without the coupling, neither edge is a threefold level that lies clear of the other bands, so no split-off energy is given."]}, "run_times": {"this_property": ["r²SCAN+SOC single point with band energies (48 atoms, 12 k-points, with a search for the band edges over many further k-points): 48 s on 16 vCPUs (AMD EPYC)."]}}